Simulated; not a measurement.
{"formula": "KPO3", "space_group": "P2_1/c", "property": "point defect", "of": {"defect": "Ce on K's site", "site": ["K", "4e", 0.2282, 0.082, 0.8784]}, "method": {"name": "r²SCAN supercell at one k-point, searched from several starting structures in PBEsol, corrected for its size, and set against HSE06's band edges", "program": "VASP 6.6.1, with our DFT code for the band edges and the permittivity, and pydefect 0.10.1 for the correction", "known_error": "Levels of a 4f shell weren't checked against measurement, but in r²SCAN Eu's lay 1.1 and 2.9 eV nearer the valence band, in two crystals, than an empirical model of spectra puts them; formation energies were 0.5 eV off for Schottky and Frenkel pairs, nearly all in halides, and a like calculation of neutral oxygen vacancies was 0.8 eV off."}, "notes": ["Each charge's spin was chosen at a k-point that splits degenerate levels, and in PBEsol unless another came close there, so a higher one may be the true one. Only the nearest neighbours are listed, so longer bonds may be left out.", "The remaining notes are on the crystal's structure and ground state.", "The gap in r²SCAN is typically 20 to 30% too narrow, by our tests."], "caution": "Some of these results are doubtful; see the notes after them.", "values": {"stable_charges": null, "transition_levels": null, "formation_energy_with_fermi_level_at_valence_band_top_eV": null, "formation_energy_with_fermi_level_in_mid_gap_eV": null}, "structure": {"cell": {"a": 7.371, "b": 11.976, "c": 11.913, "beta": 114.96}, "sites": [["K", "4e", 0.0746, 0.1425, 0.4198], ["K", "4e", 0.2282, 0.082, 0.8784], ["K", "4e", 0.3056, 0.744, 0.9002], ["P", "4e", 0.2495, 0.171, 0.1769], ["P", "4e", 0.2825, 0.5715, 0.6541], ["P", "4e", 0.3914, 0.5549, 0.1638], ["O", "4e", 0.1037, 0.2379, 0.2045], ["O", "4e", 0.1526, 0.6617, 0.6644], ["O", "4e", 0.1614, 0.045, 0.1437], ["O", "4e", 0.2727, 0.5484, 0.0278], ["O", "4e", 0.2846, 0.5737, 0.2439], ["O", "4e", 0.3175, 0.2096, 0.0824], ["O", "4e", 0.36, 0.5768, 0.5576], ["O", "4e", 0.439, 0.1505, 0.3094], ["O", "4e", 0.4678, 0.5553, 0.79]], "relaxed_in": "r²SCAN", "starting_structure": "a measured one from the Crystallography Open Database"}, "ground_state": {"method": "r²SCAN", "program": "our DFT code", "energy_above_hull_meV_per_atom": 0, "magnetic_order": "none"}, "notes_on_the_results": {"notes": ["Charges from +3 to +1 were calculated, in a supercell of 120 atoms whose images lie 11.9 Å apart. There, at one mean-value k-point, away from Γ, VASP relaxed 14 defect structures with PBEsol, and then, with r²SCAN, the best at each charge that the defect held. A relaxation stops, often at its first step in the second functional, once it is predicted to gain under 4 meV more in the first or 8 meV in the second, and that gain is counted. One that runs out of steps may have up to 50 meV left. The size correction (after Kumagai and Oba) uses a static permittivity of 4.8 to 5.5 by axis. Of two sites it is on the one that is lowest at a charge of +3, by 0.23 eV in PBEsol. Its other charges were started only there, and on another site its levels may differ.", "The band edges are HSE06's, by our DFT code, 7.0 eV apart. Aligned by the mean electrostatic potential, HSE06's valence-band top lies 0.84 eV below r²SCAN's, and its conduction-band bottom 0.29 eV above r²SCAN's, whose gap is 5.90 eV with the supercell's settings. Unless it is said below, a deep level stays put while those edges move, so its depth changes by that edge's shift.", "The defect's levels aren't settled, since at a charge of +1 a run didn't finish or didn't settle.", "The study goes on without counting those runs of the defect, so none of the numbers below is settled. As the Fermi level rises through the gap, the defect's charge goes from +3 to +2, then +1, then 0. (+3/+2) lies 0.43 eV above the valence-band top and 6.61 eV below the conduction-band bottom. (+2/+1) lies 5.14 eV above the valence-band top and 1.90 eV below the conduction-band bottom. (+1/0) isn't settled: at a charge of 0, a further electron may well be held like the one before it, but this method can't show by how much. It isn't known whether the defect can turn negative.", "At a charge of +3, it has 7 O at 2.27 to 3.20 Å, where K had 7 O at 2.60 to 3.16 Å. At a charge of +2, with one unpaired electron and 98% of the atoms' spin on one Ce, it has 7 O at 2.37 to 3.12 Å, where K had 7 O at 2.60 to 3.16 Å. At a charge of +1, with two unpaired electrons and 94% of the atoms' spin on one Ce, it has 7 O at 2.47 to 3.15 Å, where K had 7 O at 2.60 to 3.16 Å.", "Formation energy, not settled: 1.48 eV with the Fermi level in mid-gap (−5.99 eV at the valence-band top and 6.37 eV or less at the conduction-band bottom), under the conditions of growth that favour the defect most, with chemical potentials, counted from the elements at 0 K, of −6.01 eV for Ce and −2.12 eV for K, in equilibrium with solid KP₁₅ from the Materials Project, solid CePO₄ from the Materials Project and solid K₃Ce(PO₄)₂ from the Materials Project. Where the energy is below zero, the defect would form until it had moved the Fermi level.", "At a charge of +1 the defect can capture a hole from the valence-band top, which frees 5.14 eV. Its luminescence isn't settled, since its levels aren't, so these numbers are only for information. The atoms then move, by 3.6 amu^½ Å in mass-weighted distance, and give 1.08 eV to phonons, so the emission peaks at 4.06 eV. Of that relaxation, 0.38 eV is the correction for the cell's size, mostly for the ions' polarisation beyond it. The motion and its forces are only those within the cell. By the forces that set off that motion, the phonons' mean energy is 68 meV, and so the Huang–Rhys factor is 16. That makes the band 0.64 eV wide at half its height in the cold, and 0.69 eV at 300 K. The two states' parabolas cross 3.8 eV up, which is the classical barrier to capture without light. Any error in HSE06's gap passes into these energies.", "At a charge of +3 and +1 at least one starting structure didn't settle, or rearranged the whole cell, and is left out. It didn't settle on every site, so a lower one may have been missed. Where Ce has a partly filled d or f shell, its levels are less sure, since r²SCAN misplaces such a shell. Spin–orbit coupling is left out, though it is strong in the f shell of Ce.", "Another form of this crystal is 5 meV per atom lower, so this one may be unstable to a distortion that this supercell can't hold."]}, "run_times": {"this_property": ["Our DFT code, r²SCAN single point (60 atoms, 12 k-points): 10 s on 16 vCPUs (Intel Xeon).", "Our DFT code, HSE06 single point with band energies (60 atoms, 6 k-points, bands at 1 k-point): 5.4 min on 32 vCPUs (AMD EPYC).", "Our DFT code, r²SCAN single point with band energies (60 atoms, 24 k-points, bands at 4 k-points): 31 s on 16 vCPUs (Intel Xeon).", "Our DFT code, r²SCAN DFPT Γ-point phonons, permittivity and Born charges with their ground state (60 atoms, 12 k-points, further k-points of its own for the field's response): 4.8 min on 16 vCPUs (Intel Xeon).", "pydefect, finite-size charge corrections, 15 runs: 2 to 3 s each on 4 vCPUs, summing to 40 s.", "Its runs, timed or not, include those on the perfect crystal, and any on an element, but not those behind its hull of competing phases."]}}